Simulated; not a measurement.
{"material": "amorphous SiO₂/largely crystalline HfO₂ with an oxide layer of Nb", "family": "dipole layers between amorphous silica and largely crystalline hafnia", "design": {"dopant": "Nb", "codopant": null, "share": 50}, "added_cations_1e14_per_cm2": {"Nb": 7.26}, "method": "Learned potentials made this structure. NEP89 quenched the two films, and PET-MAD relaxed them, and then, with every mass set to 25 u, melted the middle of the stack at 5000 K, held it at 3200 K for 4.5 ps, cooled it to 1400 K in 9 ps and then to 100 K, and relaxed it. r²SCAN at 500 eV (PAW, Γ point, dipole correction) then relaxed it for up to 12 steps, towards 0.12 eV/Å. Atoms tagged 0 stayed where the potentials put them, and those tagged 2 moved as one body. The undoped stacks' and crystalline oxides' values were calculated beforehand in the DFT code, with the same PAW files. A threshold shift is the vacuum step of a blank, which is the same stack with a layer of HfO₂, less this stack's.", "check_against_measurements": "This method missed its check: for six elements, differences between mean shifts were 0.32 V off, where 0.25 was allowed and predicting no change gives 0.44. That supports a large change's direction, and not its size. The other quantities are unchecked. No measured shift was compared for Nb.", "limits": "There is no silicon channel, gate metal or fixed charge, and the layer was put at the interface by hand. The potentials have no explicit long-range electrostatics. PET-MAD's energies favour large dipoles more than r²SCAN's do, so it probably exaggerates differences between layers. The slab's free faces can set its gap. The melt's height is fixed by an assumed volume for each oxide, which the added thickness mostly repeats.", "note": "This is one small glass. Its step scatters from glass to glass by 0.6 to 1.2 V, depending on the layer, so only the mean of many is a prediction. A state's shares are as the DFT code divides it among the atoms, and another division would give other shares.", "zero_of_the_shifts": "The blank only adds HfO₂ to HfO₂, which should shift nothing, yet its vacuum step lies 0.26 ± 0.05 V from that of the stack with no layer, for an unknown cause. So the zero of these shifts is unsure by about that much, and those from the blank were mostly more negative than the measured ones. This layer's mean shift is negative from the blank and positive from the stack with no layer, so the calculation doesn't show which way it moves a threshold.", "threshold_shift_of_all_cells_V": {"mean": -0.194, "standard_error": 0.054, "cells": 128, "mean_from_the_stack_with_no_layer": 0.071}, "r2SCAN": {"vacuum_step_hafnia_less_silica_eV": -0.683, "slab_gap_eV": 3.03, "highest_filled_state_shares": {"Si": 0.0, "O": 0.95, "Hf": 0.05, "Nb": 0.0}, "lowest_empty_state_shares": {"Si": 0.0, "O": 0.3, "Hf": 0.01, "Nb": 0.68}, "threshold_shift_V": -1.23, "largest_force_left_eV_per_angstrom": 0.079, "dopants": {"Nb": {"effective_coordination_number": 4.46, "oxygen_bond_angstrom": 1.912, "share_of_its_oxygens_on_Si": 0.17, "share_of_its_oxygens_on_Hf": 0.52}}, "Si_O_Si_bridges": 45, "oxygens_on_one_Si": 6, "O_O_bonds": 0}, "structure_from_the_learned_potentials": {"cell_angstrom": [10.5, 10.5, 30.0], "elements": "Si Si O O O O Si Si O Si Si Si O O Si O O O O O Si Si Si O Si Si O O Si Si O Si O O O O O Si Si O O O O O O O O O O O Si O Si O O O Si O O O Si O O O O O O O O Si Si O O O O O O O O Hf Hf O Hf Hf O O Hf O O Hf Hf O O O Hf O O O O O O O Hf O O Hf Hf Hf Hf O O Hf Hf O O O Hf Hf O O O O O O Hf O O Hf Hf O O O O Hf O O Hf O O O Hf O Hf O O O O Nb O Nb O Nb O O O O O O O O O O O O O Nb Nb Nb Nb O O Nb", "tags": "0101000101110111110101010110000011101111000110111011010110100001100110101222221122222221122112121212111111122221122122211121221212122111112211111111111111111111111111111111", "positions_angstrom": [[0.085, 1.847, 6.409], [1.032, 8.107, 9.414], [5.733, 1.923, 9.072], [1.077, 2.654, 11.321], [9.48, 2.924, 5.778], [9.494, 8.159, 6.349], [8.336, 3.964, 6.405], [2.351, 8.607, 12.139], [6.788, 7.422, 6.119], [2.684, 2.868, 11.444], [6.89, 1.702, 10.151], [2.481, 0.858, 13.617], [6.843, 3.628, 5.83], [4.197, 6.07, 11.409], [4.89, 7.519, 11.201], [1.163, 1.65, 14.029], [6.286, 7.312, 11.974], [10.228, 8.853, 13.453], [8.656, 5.58, 6.3], [8.537, 7.013, 13.003], [0.212, 9.227, 6.7], [10.31, 3.64, 11.604], [4.4, 2.756, 8.677], [9.16, 2.897, 12.522], [8.275, 7.118, 6.781], [8.842, 7.189, 9.844], [1.422, 8.814, 10.822], [4.267, 8.167, 5.338], [3.259, 9.254, 6.088], [3.869, 7.798, 8.456], [1.657, 8.867, 5.977], [5.261, 3.991, 6.091], [7.004, 1.94, 13.363], [8.074, 5.983, 10.622], [2.124, 7.041, 12.665], [4.216, 2.88, 5.466], [3.956, 8.655, 11.851], [6.754, 0.4, 12.822], [7.452, 6.18, 12.106], [3.536, 3.033, 10.055], [1.594, 2.156, 5.86], [10.28, 0.24, 6.213], [2.362, 7.375, 8.884], [4.964, 7.895, 9.646], [1.169, 1.944, 16.723], [8.092, 7.309, 8.401], [6.505, 0.516, 11.206], [3.252, 1.671, 12.394], [8.366, 1.526, 9.477], [3.715, 9.208, 7.658], [7.548, 3.201, 12.492], [8.87, 8.468, 10.901], [5.203, 6.975, 6.017], [7.151, 4.761, 12.829], [8.313, 3.641, 7.985], [7.919, 9.787, 12.974], [8.921, 8.594, 12.55], [0.012, 2.103, 8.011], [10.421, 6.934, 9.57], [4.516, 6.73, 7.457], [3.172, 1.799, 6.137], [5.078, 5.465, 5.391], [3.427, 1.845, 7.748], [10.425, 5.045, 12.479], [9.766, 3.752, 10.075], [3.462, 0.288, 5.581], [4.916, 3.97, 7.704], [5.584, 10.337, 13.782], [6.947, 3.078, 11.003], [9.313, 2.744, 8.879], [3.144, 5.735, 12.579], [0.502, 9.185, 8.319], [10.481, 0.765, 18.977], [4.334, 4.279, 22.849], [1.857, 2.524, 24.607], [4.666, 6.029, 24.661], [9.916, 2.522, 24.662], [1.857, 6.026, 24.608], [3.408, 0.643, 14.986], [10.346, 2.4, 15.377], [3.223, 9.526, 23.134], [7.106, 9.528, 24.606], [5.811, 7.775, 24.236], [0.56, 4.271, 24.237], [4.334, 0.777, 22.85], [1.806, 7.777, 22.649], [0.559, 7.773, 24.236], [2.932, 6.06, 20.991], [8.179, 2.594, 20.945], [0.562, 0.772, 24.237], [8.474, 9.525, 23.134], [0.413, 6.03, 20.845], [5.622, 9.487, 20.789], [9.586, 0.774, 22.849], [4.186, 2.703, 19.29], [7.056, 7.772, 22.649], [5.096, 0.824, 19.218], [1.857, 9.524, 24.607], [10.43, 7.723, 19.172], [7.108, 6.028, 24.609], [7.892, 4.235, 18.868], [2.922, 9.564, 20.992], [6.701, 4.308, 20.537], [4.216, 9.91, 17.103], [5.623, 6.053, 20.784], [1.501, 7.81, 20.57], [1.473, 4.244, 20.569], [3.222, 6.028, 23.134], [5.809, 0.775, 24.237], [4.665, 9.525, 24.661], [7.104, 2.524, 24.606], [4.152, 9.463, 19.302], [9.35, 9.602, 19.266], [9.917, 6.023, 24.659], [1.806, 4.276, 22.651], [5.282, 4.364, 18.987], [8.473, 2.522, 23.135], [8.473, 6.023, 23.134], [4.663, 2.529, 24.662], [8.157, 9.453, 20.946], [0.379, 2.49, 20.704], [9.234, 6.022, 17.48], [9.584, 4.271, 22.85], [5.64, 2.621, 20.816], [3.223, 2.528, 23.134], [7.056, 0.775, 22.65], [2.77, 4.302, 19.093], [5.808, 4.277, 24.238], [9.351, 2.46, 19.225], [7.054, 4.277, 22.651], [8.21, 6.016, 20.894], [1.806, 0.778, 22.649], [9.584, 7.774, 22.847], [6.681, 7.784, 20.522], [9.451, 0.57, 15.193], [2.772, 7.817, 19.05], [6.659, 0.807, 20.552], [0.718, 4.25, 14.917], [4.335, 7.777, 22.848], [9.916, 9.523, 24.661], [1.45, 0.746, 20.519], [6.557, 8.762, 16.032], [4.062, 6.064, 19.257], [0.36, 9.549, 20.763], [2.643, 4.286, 12.209], [9.209, 2.885, 17.075], [1.29, 9.701, 16.089], [2.972, 6.584, 15.512], [6.479, 3.175, 16.385], [10.152, 9.39, 15.434], [2.914, 2.429, 20.914], [5.018, 9.544, 15.433], [5.281, 7.769, 18.957], [6.825, 6.044, 16.601], [7.99, 0.781, 19.061], [3.885, 8.156, 14.961], [2.151, 9.844, 13.124], [9.18, 7.426, 15.37], [1.128, 6.722, 15.31], [8.74, 4.638, 15.036], [9.18, 9.191, 17.161], [3.783, 2.274, 17.299], [2.548, 0.408, 18.79], [3.69, 5.542, 14.114], [3.568, 6.067, 17.103], [9.503, 6.038, 19.4], [2.685, 0.916, 16.899], [10.169, 5.625, 14.373], [7.996, 7.474, 16.861], [10.401, 4.348, 19.168], [7.943, 7.74, 18.88], [7.73, 4.243, 16.841]]}, "structure_after_r2SCAN": {"cell_angstrom": [10.5, 10.5, 30.0], "elements": "Si Si O O O O Si Si O Si Si Si O O Si O O O O O Si Si Si O Si Si O O Si Si O Si O O O O O Si Si O O O O O O O O O O O Si O Si O O O Si O O O Si O O O O O O O O Si Si O O O O O O O O Hf Hf O Hf Hf O O Hf O O Hf Hf O O O Hf O O O O O O O Hf O O Hf Hf Hf Hf O O Hf Hf O O O Hf Hf O O O O O O Hf O O Hf Hf O O O O Hf O O Hf O O O Hf O Hf O O O O Nb O Nb O Nb O O O O O O O O O O O O O Nb Nb Nb Nb O O Nb", "tags": "0101000101110111110101010110000011101111000110111011010110100001100110101222221122222221122112121212111111122221122122211121221212122111112211111111111111111111111111111111", "positions_angstrom": [[0.085, 1.847, 6.409], [1.035, 8.111, 9.413], [5.733, 1.923, 9.072], [1.098, 2.739, 11.246], [9.48, 2.924, 5.778], [9.494, 8.159, 6.349], [8.336, 3.964, 6.405], [2.362, 8.663, 12.123], [6.788, 7.422, 6.119], [2.698, 2.945, 11.397], [6.905, 1.726, 10.136], [2.522, 0.952, 13.526], [6.843, 3.628, 5.83], [4.193, 6.122, 11.353], [4.9, 7.566, 11.174], [1.229, 1.787, 13.925], [6.285, 7.35, 11.964], [10.298, 8.888, 13.337], [8.656, 5.58, 6.3], [8.558, 7.058, 12.951], [0.212, 9.227, 6.7], [10.337, 3.73, 11.55], [4.4, 2.756, 8.677], [9.203, 2.996, 12.498], [8.275, 7.118, 6.781], [8.847, 7.199, 9.833], [1.425, 8.834, 10.807], [4.267, 8.167, 5.338], [3.259, 9.254, 6.088], [3.869, 7.798, 8.456], [1.657, 8.867, 5.977], [5.261, 3.991, 6.091], [7.072, 1.974, 13.328], [8.073, 6.002, 10.612], [2.16, 7.097, 12.679], [4.216, 2.88, 5.466], [3.962, 8.704, 11.809], [6.808, 0.441, 12.786], [7.45, 6.218, 12.09], [3.55, 3.133, 10.017], [1.594, 2.156, 5.86], [10.28, 0.24, 6.213], [2.362, 7.375, 8.884], [4.986, 7.934, 9.619], [1.182, 2.121, 16.607], [8.092, 7.309, 8.401], [6.544, 0.534, 11.179], [3.292, 1.726, 12.29], [8.38, 1.527, 9.474], [3.715, 9.208, 7.658], [7.581, 3.251, 12.462], [8.863, 8.504, 10.851], [5.203, 6.975, 6.017], [7.144, 4.798, 12.805], [8.313, 3.641, 7.985], [7.97, 9.826, 12.958], [8.954, 8.633, 12.494], [0.012, 2.103, 8.011], [10.426, 6.936, 9.573], [4.516, 6.73, 7.457], [3.172, 1.799, 6.137], [5.078, 5.465, 5.391], [3.427, 1.845, 7.748], [10.472, 5.152, 12.367], [9.757, 3.792, 10.036], [3.462, 0.288, 5.581], [4.916, 3.97, 7.704], [5.594, 10.381, 13.673], [6.974, 3.107, 10.978], [9.313, 2.744, 8.879], [3.178, 5.784, 12.553], [0.502, 9.185, 8.319], [10.484, 0.908, 18.806], [4.295, 4.426, 22.682], [1.819, 2.67, 24.439], [4.628, 6.175, 24.493], [9.878, 2.668, 24.494], [1.819, 6.173, 24.44], [3.463, 0.76, 14.875], [10.382, 2.567, 15.241], [3.185, 9.672, 22.966], [7.068, 9.674, 24.438], [5.773, 7.921, 24.068], [0.521, 4.418, 24.069], [4.295, 0.923, 22.682], [1.767, 7.923, 22.481], [0.52, 7.919, 24.068], [2.905, 6.207, 20.829], [8.152, 2.741, 20.771], [0.524, 0.919, 24.069], [8.436, 9.671, 22.966], [0.396, 6.172, 20.679], [5.603, 9.639, 20.64], [9.548, 0.92, 22.681], [4.18, 2.844, 19.135], [7.018, 7.919, 22.481], [5.115, 0.972, 19.042], [1.819, 9.671, 24.439], [10.44, 7.86, 18.993], [7.069, 6.174, 24.441], [7.896, 4.368, 18.701], [2.893, 9.717, 20.824], [6.689, 4.445, 20.372], [4.194, 10.036, 16.99], [5.611, 6.197, 20.631], [1.491, 7.959, 20.4], [1.462, 4.383, 20.4], [3.184, 6.175, 22.967], [5.77, 0.922, 24.069], [4.627, 9.672, 24.493], [7.065, 2.671, 24.438], [4.15, 9.615, 19.159], [9.352, 9.751, 19.11], [9.878, 6.169, 24.491], [1.768, 4.422, 22.483], [5.288, 4.502, 18.822], [8.434, 2.669, 22.967], [8.435, 6.17, 22.966], [4.625, 2.675, 24.494], [8.134, 9.59, 20.771], [0.348, 2.637, 20.545], [9.252, 6.156, 17.32], [9.545, 4.418, 22.682], [5.614, 2.764, 20.657], [3.185, 2.674, 22.966], [7.017, 0.921, 22.482], [2.776, 4.449, 18.938], [5.77, 4.423, 24.07], [9.349, 2.599, 19.06], [7.015, 4.423, 22.483], [8.198, 6.153, 20.721], [1.768, 0.924, 22.482], [9.546, 7.921, 22.679], [6.668, 7.935, 20.363], [9.527, 0.705, 15.014], [2.777, 7.965, 18.894], [6.654, 0.955, 20.383], [0.812, 4.4, 14.785], [4.296, 7.924, 22.68], [9.878, 9.669, 24.493], [1.432, 0.899, 20.361], [6.559, 8.881, 15.948], [4.072, 6.208, 19.127], [0.338, 9.694, 20.595], [2.663, 4.338, 12.198], [9.213, 3.003, 16.914], [1.33, 9.855, 15.985], [2.996, 6.677, 15.414], [6.51, 3.312, 16.185], [10.202, 9.529, 15.318], [2.883, 2.577, 20.749], [5.018, 9.651, 15.345], [5.285, 7.921, 18.805], [6.857, 6.166, 16.393], [7.994, 0.921, 18.899], [3.91, 8.247, 14.858], [2.17, 9.931, 13.069], [9.203, 7.584, 15.249], [1.146, 6.866, 15.256], [8.833, 4.751, 14.917], [9.193, 9.343, 17.008], [3.815, 2.439, 17.123], [2.565, 0.607, 18.646], [3.769, 5.607, 14.064], [3.616, 6.194, 16.991], [9.51, 6.18, 19.246], [2.702, 1.087, 16.756], [10.242, 5.776, 14.272], [8.012, 7.602, 16.724], [10.414, 4.492, 18.989], [7.947, 7.868, 18.718], [7.737, 4.383, 16.686]]}, "run_times": ["melt and quench of 2 cells with the learned potential PET-MAD, 64 runs (172 atoms): 2,460 to 5,323 s each on 4 vCPUs (AMD EPYC, Intel Xeon).", "r²SCAN relaxation, 128 runs (172 atoms): 103 to 619 s each on 16 vCPUs (AMD EPYC, Intel Xeon).", "HSE06 single point, 4 runs (172 atoms): 422 to 573 s each on 16 vCPUs (AMD EPYC)."]}